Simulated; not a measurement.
{"formula": "Cu2CdGeSe3S", "space_group": "Cm", "property": "Seebeck coefficient against doping and temperature", "of": {"carriers": "electrons"}, "method": {"name": "Boltzmann equation at a constant relaxation time, on HSE06's bands with spin–orbit coupling, as our own script fitted them to its levels and r²SCAN's", "program": "The DFT code and BoltzTraP2 26.3.1", "known_error": "In our tests on 16 doped crystals with gaps under 1 eV in r²SCAN, it missed 66 measured coefficients by 20 μV/K in the median, and nine in ten by under 70."}, "notes": ["BoltzTraP2 interpolated the bands from 527 k-points that symmetry leaves distinct, and misses further points near the edges by about 2 meV.", "Each mass is that of one parabolic band with as many electrons and the same conductivity or Seebeck coefficient.", "The values without an axis are for grains of all orientations side by side. In so low a symmetry the axes are the conductivity's principal ones, which are found anew at each doping and temperature.", "While one sign of carrier conducts, the coefficient depends on how the relaxation time changes with energy, and not on its length. The second set of values has scattering in proportion to the density of states, which in doped crystals missed measurements by more, nearly always falling short, and sometimes had the wrong sign.", "Doping only moves the Fermi level in the static crystal's bands, which is crude at 10²¹ per cm³. Phonon drag and polarons are left out, and whether the crystal can be so doped or so heated isn't calculated.", "The remaining notes are on the crystal's structure and ground state.", "r²SCAN puts Cu's and Ag's filled d levels too high, so such a compound's gap is typically 0.6 to 1.1 eV too narrow, and can close."], "caution": "Some of these results are doubtful; see the notes after them.", "structure": {"cell": {"a": 8.054, "b": 8.074, "c": 6.76, "beta": 126.05}, "sites": [["Cu", "4b", 0, 0.2356, 0], ["Cd", "2a", 0.4869, 0, 0.4781], ["Ge", "2a", 0.9993, 0, 0.4831], ["Se", "2a", 0.6307, 0, 0.2102], ["Se", "4b", 0.1311, 0.2315, 0.757], ["S", "2a", 0.0929, 0, 0.2239]], "relaxed_in": "r²SCAN", "starting_structure": "a calculated one from the Open Quantum Materials Database"}, "values": {"net_doping_per_cm3": [1e+18, 1e+19, 1e+20, 1e+21], "seebeck_coefficient_microvolt_per_K": {"300 K": [-226, -79, -29, null], "600 K": [-318, -144, -65, null], "900 K": [-381, -200, -101, null]}, "seebeck_coefficient_with_scattering_by_density_of_states_microvolt_per_K": {"300 K": [-174, -42, 19, null], "600 K": [-257, -88, 18, null], "900 K": [-310, -127, 6, null]}, "seebeck_coefficient_by_axis_microvolt_per_K": {"best conducting": {"300 K": [-226, -78, -28, null], "600 K": [-318, -143, -61, null], "900 K": [-379, -198, -93, null]}, "second": {"300 K": [-226, -80, -30, null], "600 K": [-318, -144, -67, null], "900 K": [-382, -201, -106, null]}, "third": {"300 K": [-228, -79, -30, null], "600 K": [-320, -144, -67, null], "900 K": [-382, -202, -105, null]}}, "conductivity_over_relaxation_time_1e18_per_ohm_m_s": {"300 K": [0.21, 1.9, 12, null], "600 K": [0.19, 1.8, 11, null], "900 K": [0.17, 1.6, 10, null]}, "conductivity_over_relaxation_time_by_axis_1e18_per_ohm_m_s": {"best conducting": {"300 K": [0.23, 2.0, 12, null], "600 K": [0.21, 1.9, 12, null], "900 K": [0.18, 1.7, 11, null]}, "second": {"300 K": [0.21, 1.8, 11, null], "600 K": [0.19, 1.7, 11, null], "900 K": [0.16, 1.5, 10, null]}, "third": {"300 K": [0.2, 1.8, 11, null], "600 K": [0.18, 1.7, 11, null], "900 K": [0.16, 1.5, 10, null]}}, "undoped_seebeck_coefficient_microvolt_per_K": {"600 K": -538, "900 K": -348}, "undoped_seebeck_coefficient_with_scattering_by_density_of_states_microvolt_per_K": {"600 K": -818, "900 K": -540}, "undoped_seebeck_coefficient_by_axis_microvolt_per_K": {"best conducting": {"600 K": -438, "900 K": -307}, "second": {"600 K": -590, "900 K": -364}, "third": {"600 K": -604, "900 K": -379}}, "undoped_conductivity_over_relaxation_time_1e18_per_ohm_m_s": {"600 K": 0.00027, "900 K": 0.012}, "undoped_conductivity_over_relaxation_time_by_axis_1e18_per_ohm_m_s": {"best conducting": {"600 K": 0.0003, "900 K": 0.014}, "second": {"600 K": 0.00025, "900 K": 0.012}, "third": {"600 K": 0.00024, "900 K": 0.012}}, "undoped_carriers_of_each_sign_per_cm3": {"600 K": 1100000000000000.0, "900 K": 6e+16}, "fermi_level_above_the_conduction_band_bottom_eV": {"300 K": [0.01, 0.12, 0.45, null], "600 K": [-0.06, 0.1, 0.42, null], "900 K": [-0.15, 0.06, 0.38, null]}, "conductivity_mass_in_electron_masses": {"300 K": [0.13, 0.15, 0.24, null], "600 K": [0.15, 0.16, 0.25, null], "900 K": [0.17, 0.18, 0.27, null]}, "seebeck_mass_in_electron_masses": {"300 K": [0.12, 0.13, 0.21, null], "600 K": [0.13, 0.13, 0.24, null], "900 K": [0.14, 0.15, 0.26, null]}, "highest_power_factor_over_relaxation_time_1e10_W_per_m_K2_s": {"300 K": 1.6, "600 K": 6.9, "900 K": 15}, "doping_at_that_power_factor_per_cm3": {"300 K": 1e+20, "600 K": 2e+20, "900 K": 2e+20}, "seebeck_coefficient_at_that_power_factor_microvolt_per_K": {"300 K": -34, "600 K": -67, "900 K": -94}, "with_a_coefficient_of_at_least_100_microvolt_per_K": {"highest_power_factor_over_relaxation_time_1e10_W_per_m_K2_s": {"300 K": 1.3, "600 K": 3.6, "900 K": 11}, "doping_at_that_power_factor_per_cm3": {"300 K": 4e+18, "600 K": 1e+19, "900 K": 1e+20}, "seebeck_coefficient_at_that_power_factor_microvolt_per_K": {"300 K": -133, "600 K": -134, "900 K": -100}}, "gap_of_these_bands_eV": 0.97}, "ground_state": {"method": "r²SCAN", "program": "dft", "energy_above_hull_meV_per_atom": 9, "magnetic_order": "none"}, "notes_on_the_results": {"notes": ["The bands are r²SCAN's, corrected by a fit to HSE06's own levels at 52 k-points. Near the edges the fit misses a point that is left out of it by about 8 meV, on average.", "The bands have a gap of 0.97 eV, against a gap of 0.28 eV in r²SCAN with spin–orbit coupling. HSE06 was made self-consistent on a thin k-mesh, which can widen a narrow gap by about 0.05 eV.", "Within 0.3 eV of their bottom, the conduction bands have minima at Γ (one valley). Near the valence band's top the fit misses one of HSE06's own levels by 29 meV.", "The undoped values hang on the gap, and the coefficient above all on the assumption that electrons and holes have the same relaxation time. At 600 and 900 K they hold only for a perfect crystal, since a real one's defects can outnumber so few carriers. At 600 K the coefficient can be tens of μV/K off, since the sums count no state over 18 kT from the Fermi level. At 300 K the gap is too wide for the sums to give them.", "A null Seebeck coefficient at one doping is where the Fermi level would lie over 0.5 eV beyond the gap, which wasn't calculated.", "The highest power factor is sought among the dopings of 10¹⁷ to 10²¹ per cm³ that give the coefficient the carriers' own sign, and leave the Fermi level within 0.5 eV of the gap. At 300, 600 and 900 K it is still rising at one of those limits. At 300, 600 and 900 K its coefficient is under 100 μV/K in size, so the carriers' own conduction of heat would leave a poor thermoelectric."]}, "run_times": {"this_property": ["r²SCAN+SOC single point with band energies, 10 runs (8 atoms, 5×5×5 k-mesh): from 15 s (bands at 11 k-points) to 61 s (bands at 34 k-points) on 16 vCPUs, summing to 6.8 min.", "Gaussian-process model of a hybrid's correction to the bands, 4 runs: 3 to 5 s each on 4 vCPUs (AMD EPYC), summing to 16 s.", "HSE06+SOC single point with band energies, 3 runs (8 atoms, 3×3×3 k-mesh, light settings): from 2.6 min (bands at 12 k-points) to 4.0 min (bands at 18 k-points) on 16 vCPUs (AMD EPYC), summing to 9.7 min.", "BoltzTraP2, band interpolation and Boltzmann transport (8 atoms, 10 bands, 527 irreducible k-points): 45 s on 4 vCPUs (AMD EPYC).", "BoltzTraP2, band interpolation and search for valleys (8 atoms, 10 bands, 527 irreducible k-points): 39 s on 4 vCPUs (AMD EPYC).", "Together these used 4.5 vCPU-hours."]}}